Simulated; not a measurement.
{"formula": "Li4NCl", "space_group": "R-3m", "property": "band gap", "method": {"name": "HSE06, without phonons or spin–orbit coupling, but for the values that name the coupling", "program": "dft", "known_error": "In our tests on 150 semiconductors to which it gave 1 to 4 eV, HSE06 missed the measured gap by 0.3 eV on average, and was up to about 1 eV too narrow in ionic ones."}, "notes": ["Coordinates of k are in the reciprocal axes of the conventional cell."], "values": {"band_gap_eV": 2.84, "gap_type": "indirect", "valence_top_at": "Γ", "conduction_bottom_at": "zone-boundary point k = (0, 0.5, 1)", "least_direct_gap_eV": 3.04, "least_direct_gap_at": "Γ", "band_gap_with_spin_orbit_eV": 2.83}, "structure": {"cell": {"a": 3.625, "c": 19.713}, "sites": [["Li", "6c", 0, 0, 0.0966], ["Li", "6c", 0, 0, 0.3443], ["N", "3a", 0, 0, 0], ["Cl", "3b", 0, 0, 0.5]], "relaxed_in": "r²SCAN", "starting_structure": "a calculated one from the Materials Project"}, "ground_state": {"method": "r²SCAN", "program": "dft", "energy_above_hull_meV_per_atom": 0, "band_gap_eV": 2.27, "magnetic_order": "none"}, "notes_on_the_results": {"notes": ["The gap with spin–orbit coupling is HSE06's, less the 0.01 eV that the coupling takes from the gap in r²SCAN on this structure."]}, "run_times": {"this_property": ["HSE06 single point with band energies (6 atoms, 196 k-points, bands at 1 k-point): 8 s on 16 vCPUs (AMD EPYC).", "r²SCAN+SOC single point with band energies (6 atoms, 196 k-points, with a search for the band edges over many further k-points): 5 s on 16 vCPUs (AMD EPYC).", "Together these used 3.5 vCPU-minutes.", "Of these, the runs added for a study of the band edges with spin–orbit coupling (methods run: r²SCAN+SOC) used 80 vCPU-seconds.", "A calculation may also rest on runs that weren't added for it."]}}